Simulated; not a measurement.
{"formula": "CsFeP4O12", "space_group": "P2_1", "property": "relaxed structure and formation energy", "method": {"name": "r²SCAN+U (U = 2.5 eV on Fe)", "program": "dft", "known_error": "On oxides and halides with a U in our tests, it missed measured formation enthalpies by 0.03 eV per atom and volumes by 1% on average. Its competing phases and elements may have used any of our builds. Put on one zero, their energies agreed within 0.13 meV per atom in nine of ten, but about one magnetic run in fifty ended in another state."}, "notes": ["A learned potential took the relaxation's first steps, and DFT finished it. No distortion of lower symmetry was looked for, except any that an order of spins or orbitals brings, so the crystal may be unstable against one.", "The hull is built from a list of measured and predicted phases of these elements, in the same method. Most of those were relaxed by a learned potential and then loosely by DFT, which in a few left the potential's cell as it was.", "The energies of the metals with a U, and of O₂, F₂ and Cl₂, each have a shift that is fitted to measured formation enthalpies.", "A label such as P1 counts that element's sites, in the structure's order.", "The formation energy is relative to bcc Cs, Fe's fitted energy, black P (measured enthalpies usually start from red P or else from white P, which lies higher) and O₂'s fitted energy.", "Our list of phases has no other structure of this formula, so none was compared.", "Its gap is called direct or indirect in the zone of the magnetic cell, which is twice as large as the crystal's primitive cell and folds its bands.", "In our tests on oxides, the gap in r²SCAN with a U missed measured ones by 0.5 eV on average, and was about as often too wide as too narrow.", "r²SCAN+U can choose the wrong magnetic order, or give one to a crystal that really has none."], "values": {"formation_energy_eV_per_atom": -2.373, "energy_above_hull_meV_per_atom": 0, "band_gap_eV": 2.89, "gap_is_direct": true, "least_direct_gap_eV": 2.89, "density_g_per_cm3": 3.23, "volume_Å3_per_atom": 14.43, "magnetic_order": "antiferromagnetic", "kind_of_order_is_decided_in_this_method": true, "net_moment_μB_per_formula_unit": 0.0, "dimensions_of_bonding": 3, "is_polar": true, "nearest_neighbours_Å": {"P–O": 1.46, "Fe–O": 1.98, "Cs–O": 2.93}, "neighbours": {"Cs": "13 O at 2.93 to 3.90 Å [2 more O at 4.08 to 4.18 Å]", "Fe": "6 O at 1.98 to 2.06 Å [FeO₆ octahedron]", "P1, P2, P3 and P4": "4 O at 1.46 to 1.64 Å", "O1": "1 P at 1.50 Å and 1 Fe at 1.98 Å (P–O–Fe 139°)", "O2, O4, O5, O6 and O7": "1 P at 1.49 to 1.51 Å, 1 Fe at 1.98 to 2.06 Å (P–O–Fe 129 to 138°) and 1 Cs at 3.23 to 3.58 Å", "O3": "1 P at 1.46 Å and 1 Cs at 2.93 Å", "O8": "1 P at 1.46 Å and 2 Cs at 3.06 and 3.26 Å", "O9 and O10": "2 P at 1.58 to 1.61 Å (133 to 148° apart) and 1 Cs at 3.61 to 3.90 Å", "O11": "2 P at 1.58 and 1.63 Å (134° apart) and 1 Cs at 3.47 Å", "O12": "2 P at 1.58 and 1.64 Å (125° apart)"}, "shortest_distances_of_other_pairs_Å": {"Cs–P": 3.9}, "lowest_mixture_of_other_formulas": [{"formula": "FeP3O9", "space_group": "Cc", "share_of_atoms": 0.722, "formation_energy_eV_per_atom": -2.302, "structure_is_from": "the Materials Project"}, {"formula": "CsPO3", "space_group": "P2_1/c", "share_of_atoms": 0.278, "formation_energy_eV_per_atom": -2.541, "structure_is_from": "the Materials Project"}], "energy_above_that_mixture_meV_per_atom": -4}, "structure": {"cell": {"a": 5.204, "b": 13.498, "c": 7.534, "beta": 100.91}, "sites": [["Cs", "2a", 0.1005, -0.0027, 0.3335], ["Fe", "2a", 0.0038, 0.7302, 0.0153], ["P", "2a", 0.2887, 0.3153, 0.3587], ["P", "2a", 0.3728, 0.6759, 0.4043], ["P", "2a", 0.4755, 0.093, 0.9246], ["P", "2a", 0.481, 0.8672, 0.9441], ["O", "2a", 0.1374, 0.7168, 0.2786], ["O", "2a", 0.136, 0.2338, 0.2485], ["O", "2a", 0.1602, 0.4078, 0.3936], ["O", "2a", 0.2113, 0.1048, 0.9719], ["O", "2a", 0.2209, 0.856, 0.9983], ["O", "2a", 0.2912, 0.3155, 0.9404], ["O", "2a", 0.3032, 0.6509, 0.9683], ["O", "2a", 0.3474, 0.6179, 0.5642], ["O", "2a", 0.4375, 0.2701, 0.5453], ["O", "2a", 0.4367, 0.4809, 0.0455], ["O", "2a", 0.4557, 0.1114, 0.7149], ["O", "2a", 0.4606, 0.8393, 0.7385]], "relaxed_in": "r²SCAN+U (U = 2.5 eV on Fe)", "before_relaxation": {"source": "a guess, made by putting other elements into another crystal's structure, and relaxing or resizing it with learned potentials", "space_group": "P2_1", "cell": {"a": 5.282, "b": 13.74, "c": 7.565, "beta": 101.5}, "sites": [["Cs", "2a", 0.1037, 0, 0.3341], ["Fe", "2a", 0.0023, 0.7309, 0.0131], ["P", "2a", 0.291, 0.3141, 0.3625], ["P", "2a", 0.3679, 0.6752, 0.4016], ["P", "2a", 0.4837, 0.0935, 0.9257], ["P", "2a", 0.4866, 0.8684, 0.9413], ["O", "2a", 0.1382, 0.7163, 0.2734], ["O", "2a", 0.1409, 0.2356, 0.2476], ["O", "2a", 0.1631, 0.4024, 0.4064], ["O", "2a", 0.2268, 0.1106, 0.9731], ["O", "2a", 0.2333, 0.8518, 0.9941], ["O", "2a", 0.2807, 0.3199, 0.9461], ["O", "2a", 0.2879, 0.6465, 0.9689], ["O", "2a", 0.3405, 0.6176, 0.5588], ["O", "2a", 0.4448, 0.2667, 0.544], ["O", "2a", 0.4465, 0.4815, 0.0471], ["O", "2a", 0.4642, 0.1116, 0.7171], ["O", "2a", 0.468, 0.8428, 0.7363]]}}, "notes_on_the_results": {"notes": ["Through its 6 O, Fe shares corners with 6 P. Through their 4 O, P1 and P2 each share corners with 1 Fe and 2 P (P–O–P 125 to 134°). Through their 4 O, P3 and P4 each share corners with 2 Fe and 2 P (P–O–P 125 to 148°). That count leaves out Cs.", "The relaxed crystal is itself among the listed phases, one built by analogy with a form of CsMnP₄O₁₂.", "Occupations of the d shells' natural orbitals, out of 1 for each spin, with U = 2.5 eV on Fe: Fe, majority 1.00 × 2, 0.99 × 3 and minority 0.23, 0.21, 0.09, 0.08, 0.07."]}, "run_times": {"relaxation_and_ground_state": ["The learned potential PET-OMat, first guess at the structure, which DFT may not use (36 atoms): 16 s on 4 vCPUs (AMD EPYC).", "r²SCAN+U single point, 21 runs (spin-polarised): from 16 s (36 atoms, 24 k-points, light settings) to 1.7 min (36 atoms, 80 k-points) on 16 vCPUs, summing to 13 min.", "r²SCAN+U single point (36 atoms, 24 k-points, light settings): 70 s on 4 vCPUs (Intel Xeon).", "r²SCAN+U relaxation (36 atoms, 24 k-points, spin-polarised, 7 steps): 87 s on 16 vCPUs (Intel Xeon).", "r²SCAN+U single point with band energies, 2 runs (72 atoms, 54 k-points, spin-polarised): 2.8 min (bands at 20 k-points) and 3.3 min (bands at 37 k-points) on 16 vCPUs (Intel Xeon).", "Together these used 5.7 vCPU-hours."]}}